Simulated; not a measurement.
{"formula": "Sc3ZnAl3Si2", "space_group": "P-62m", "property": "optical response and colour of a metal", "method": {"name": "r²SCAN", "program": "dft", "known_error": "In our tests on 21 metals, its reflectance near 633 nm missed the measured one by 4 percentage points in the median, but by 19 to 28 in copper, TiN and AuAl₂, and in an earlier test by 38 in VN."}, "notes": ["The spectrum is that of independent particles, without local fields or spin–orbit coupling. The free electrons' damping isn't calculated, but taken as 0.1 eV. The transitions between bands are smeared by 0.1 eV, and their lifetimes, which would smooth peaks and dips, are left out.", "A reflectance is a flat surface's at normal incidence, and the colour is that of its mirror reflection in daylight. They and ε are means over polarisations. The film is free-standing and has that mean ε, and the sunlight is AM1.5G. The sphere is far smaller than the wavelength, and a value for a range is a mean over photon energy. The dip is the lowest clear local minimum from 390 to 750 nm, and its place is only rough.", "The lowest plasmon is taken as the first energy at which ε₁ rises through zero with an ε₂ under 2, or under 5 if that zero is sharp. The strongest peak of energy loss can lie far higher. Over 8 eV ε₁ often grazes zero, so the plasmon can be many eV wide, and another zero could have counted. Its energy hasn't been tested against measurement."], "structure": {"cell": {"a": 6.725, "c": 3.934}, "sites": [["Sc", "3f", 0.4036, 0, 0], ["Zn", "1a", 0, 0, 0], ["Al", "3g", 0.7504, 0, 0.5], ["Si", "2d", "1/3", "2/3", 0.5]], "relaxed_in": "r²SCAN", "starting_structure": "a calculated one from the Alexandria database"}, "values": {"unscreened_plasma_energy_of_free_electrons_eV": 3.36, "least_unscreened_plasma_energy_over_polarisations_eV": 2.8, "polarisation_of_plasmon_and_onset": "across c", "lowest_plasmon_eV": 15.65, "interband_onset_eV": null, "reflectance_percent": {"450 nm": 52, "550 nm": 59, "633 nm": 52, "650 nm": 53}, "permittivity_at_633_nm": {"ε1": 7.5, "ε2": 23}, "dip_in_reflectance": {"wavelength_nm": 480, "reflectance_percent": 51}, "interband_ε2": {"0.5 eV": 29, "0.75 eV": 34, "1 eV": 30, "1.25 eV": 30, "1.5 eV": 26, "2 eV": 24, "3 eV": 18, "5 eV": 8.9}, "colour_CIELAB": {"L*": 80, "a*": -4, "b*": 4, "C*": 6}, "sunlight_absorbed_by_an_opaque_piece_percent": 44, "daylight_through_a_10_nm_film_percent": 16, "width_of_hyperbolic_range_eV": 0.0, "absorption_of_a_small_sphere_in_water_um2_per_um3": {"400 to 700 nm": 12, "700 to 1350 nm": 4.3}, "mean_interband_ε2_from_800_to_2500_nm": 30}, "ground_state": {"method": "r²SCAN", "program": "dft", "energy_above_hull_meV_per_atom": 23, "magnetic_order": "none"}, "notes_on_the_results": {"notes": ["The free electrons' plasma energy is 3.36 eV (3.6 across c and 2.8 along c). The plasmon is given for light polarised across c, where the crystal conducts best. That polarisation's ε₁ first rises through zero at 0.56 eV, but with an ε₂ of 35 that is too damped to count as a plasmon. The lowest zero that is sharp, or has little loss, is the plasmon at 15.65 eV.", "For light polarised across c, the ε₂ of the transitions between bands is already over 1 at 0.3 eV, the lowest energy that is looked at, so no onset is given. A clear window, in which it stays under 1 just above the plasmon, is looked for only where the plasmon lies under 5 eV.", "At 633 nm, depending on the polarisation, it reflects 54% across c and 48% along c, a contrast of 6 points.", "The absorption of a small sphere of it in water has no strong, clear peak between 0.5 and 5 eV, but rises to 59 μm² per μm³ by 5 eV. The sphere's plasmon needs ε₁ near −3.5 and a small ε₂.", "From 2.22 eV to 3.78 eV, ε₁ is negative for one polarisation and positive for another, and that is the widest of several such stretches. But to count as hyperbolic it has to be larger in size than ε₂ in both, and no such range is 0.05 eV wide. Within that stretch it comes nearest at 3.16 eV, where ε is −6.2 + 17i across c and 8.5 + 13i along c."]}, "run_times": {"this_property": ["r²SCAN single point with independent-particle optics (9 atoms, 539 k-points, 93 bands, k·p interpolation between the k-points): 62 s on 4 vCPUs (AMD EPYC)."]}}